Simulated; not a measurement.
{"formula": "Te2O3F2", "space_group": "P-1", "property": "point defect", "of": {"defect": "Te vacancy", "site": ["Te", "2i", 0.1189, 0.4026, 0.2151]}, "method": {"name": "r²SCAN+rVV10 supercell at one k-point, searched from several starting structures in PBEsol, corrected for its size, and set against HSE06's band edges", "program": "VASP 6.6.1, with our DFT code for the band edges and the permittivity, and pydefect 0.10.1 for the correction", "known_error": "This sort of defect wasn't checked systematically, but donors' levels deeper than 0.1 eV were 0.4 eV from measured ones on average, and anion vacancies' 0.6 eV, and localised holes were up to 0.8 eV too deep; formation energies were 0.5 eV off for Schottky and Frenkel pairs, nearly all in halides, and a like calculation of neutral oxygen vacancies was 0.8 eV off."}, "notes": ["Charges from +2 to −4 were calculated, in a supercell of 70 atoms whose images lie 9.9 Å apart. There, at one mean-value k-point, away from Γ, VASP relaxed 47 defect structures with PBEsol, and then, with r²SCAN+rVV10, the best at each charge that the defect held. A relaxation stops, often at its first step in the second functional, once it is predicted to gain under 4 meV more in the first or 8 meV in the second, and that gain is counted. One that runs out of steps may have up to 50 meV left. The size correction (after Kumagai and Oba) uses a static permittivity of 8 to 21 by axis. Of two sites it is on the one that is lowest at a charge of −4, by 0.15 eV in PBEsol. Its other charges were started only there, and on another site its levels may differ.", "The remaining notes are on the crystal's structure and ground state.", "The gap in r²SCAN+rVV10 is typically 20 to 30% too narrow, by our tests."], "caution": "Some of these results are doubtful; see the notes after them.", "values": {"host_band_gap_eV": 4.66, "stable_charges": null, "transition_levels": [{"charges": "+2/+1", "above_valence_band_eV": null, "below_conduction_band_eV": null}, {"charges": "+1/0", "above_valence_band_eV": null, "below_conduction_band_eV": null}, {"charges": "0/-3", "above_valence_band_eV": 2.02, "below_conduction_band_eV": 2.64}, {"charges": "-3/-4", "above_valence_band_eV": 2.06, "below_conduction_band_eV": 2.6, "kind": "hole localised at the defect"}], "formation_energy_with_fermi_level_at_valence_band_top_eV": {"+2": 3.79, "+1": null, "0": 4.67, "-1": 6.83, "-2": 8.99, "-3": 10.72, "-4": 12.78}, "formation_energy_with_fermi_level_in_mid_gap_eV": 3.47, "growth_for_these_energies": {"favours_the_defect": "most", "chemical_potentials_from_elements_at_0_K_eV": {"Te": -1.3}, "in_equilibrium_with": ["O₂ gas at 1000 K and 1 bar", "solid TeOF₂ from the Materials Project"]}, "opposite_growth": {"chemical_potentials_from_elements_at_0_K_eV": {"Te": 0.0}, "in_equilibrium_with": ["elemental Te"], "adds_to_formation_energy_eV": 1.3}, "unpaired_electrons": {"+2": 0, "0": 2, "-3": 1, "-4": 0}, "capture_of_a_carrier": {"charge_before": 0, "captures": "electron", "zero_phonon_line_eV": 2.5, "relaxation_energy_eV": 1.82, "mean_phonon_energy_meV": 73, "huang_rhys_factor": null, "classical_barrier_to_nonradiative_capture_eV": 0.06, "emission_peak_if_radiative_eV": null, "emission_width_at_300_K_eV": null}}, "structure": {"cell": {"a": 5.073, "b": 6.225, "c": 6.821, "alpha": 98.32, "beta": 110.6, "gamma": 92.58}, "sites": [["Te", "2i", 0.1189, 0.4026, 0.2151], ["Te", "2i", 0.364, 0.0279, 0.7552], ["O", "2i", 0.0104, 0.8726, 0.7044], ["O", "2i", 0.14, 0.6838, 0.0665], ["O", "2i", 0.3874, 0.1504, 0.0699], ["F", "2i", 0.1762, 0.4606, 0.708], ["F", "2i", 0.3897, 0.8019, 0.5224]], "relaxed_in": "r²SCAN+rVV10", "starting_structure": "a calculated one from the Materials Project"}, "ground_state": {"method": "r²SCAN+rVV10", "program": "our DFT code", "energy_above_hull_meV_per_atom": 0, "magnetic_order": "none"}, "notes_on_the_results": {"notes": ["Aligned by the mean electrostatic potential, HSE06's valence-band top lies 0.54 eV below r²SCAN+rVV10's, and its conduction-band bottom 0.32 eV above r²SCAN+rVV10's, whose gap is 3.80 eV with the supercell's settings. These values leave out spin–orbit coupling, which narrows the ground state's gap by 0.06 eV. Unless it is said below, a deep level stays put while those edges move, so its depth changes by that edge's shift.", "The level (+1/0) isn't settled: at a charge of +1, its electron might trap itself in so polar a crystal, and no distortion that would trap it was calculated. Whatever that state's energy, the charges +2 and 0 cross 0.44 eV above the valence-band top and 4.22 eV below the conduction-band bottom. The charge of 0 may not be stable at all, since the state at a charge of +1 may lie lower. The level (0/−3) takes more than one electron at once (negative U), and there the charge −1 lies 0.14 eV higher and −2 lies 0.28 eV higher. At the level (−3/−4) the hole is localised on and around one O (one with 2 Te neighbours). Its energy is taken from the orbital that it empties, in the distorted cell with that orbital filled, since r²SCAN would spread it out, and moves with the valence-band top from r²SCAN to HSE06.", "At a charge of −4, its 3 nearest O (at first 1.89 to 2.16 Å away) move by 0.1 to 0.4 Å outwards, and its nearest F (at first 1.94 Å away) moves about 0.65 Å outwards. At a charge of 0, with two unpaired electrons and 97% of the atoms' spin on two O, its 3 nearest O (at first 1.89 to 2.16 Å away) move by up to 0.3 Å outwards and 0.8 Å inwards, and its nearest F (at first 1.94 Å away) moves about 0.6 Å outwards, and two O have formed a bond of 1.21 Å. At a charge of +2, one O atom nearby moves 2.5 Å, into the empty site, and then has 2 O at 1.26 Å. At a charge of −3 the defect has the localised hole. 46% of its orbital is on one O, with 22% on one Te and 16% in all on two more O nearby. The first O's 2 bonds to Te, of 1.90 to 2.17 Å, change by between −0.04 and +0.45 Å. The O moves 0.24 Å relative to those neighbours. Three other bonds of 2.08 to 2.48 Å, each between one O and one Te, shorten by between 0.17 and 0.29 Å.", "At a charge of −2 it or the atoms near it can rearrange, but the best such structure that was found misses being stable by 0.28 eV where it comes nearest: one O atom nearby moves 1.2 Å away from the site, and then has 1 Te at 1.79 Å, while one other O atom moves 0.7 Å away from the site.", "At a charge of 0 the defect can capture an electron from the conduction-band bottom, which frees 2.50 eV. The atoms then move, by 8.7 amu^½ Å in mass-weighted distance, and give 1.82 eV to phonons, so the emission peaks at 0.68 eV. Of that relaxation, 0.37 eV is the correction for the cell's size, mostly for the ions' polarisation beyond it. The motion and its forces are only those within the cell. By the forces that set off that motion, the phonons' mean energy is 73 meV, and so the Huang–Rhys factor is 25. That makes the band 0.86 eV wide at half its height in the cold, and 0.91 eV at 300 K. The two states' parabolas cross 0.06 eV up, which is the classical barrier to capture without light. Any error in HSE06's gap passes into these energies. This capture is at the level (0/−1), 2.16 eV above the valence-band top and 2.50 eV below the conduction-band bottom. That isn't among the levels above, since the state at a charge of −1 misses being stable by 0.14 eV where it comes nearest. In that state, with one unpaired electron and 94% of the atoms' spin on two O, its 3 nearest O (at first 1.89 to 2.16 Å away) move by up to 0.1 Å outwards and 0.4 Å inwards, and its nearest F (at first 1.94 Å away) moves about 0.65 Å outwards, and two O have formed a bond of 1.28 Å. Stiff modes rule the phonons' mean energy, and far softer ones the atoms' motion, so that Huang–Rhys factor can't be trusted. By these energies so much of what the capture frees goes to phonons that it would hardly give light, so its peak and width are only for information. The electron is taken from its band's edge, though by this method it first traps itself in this crystal, by 0.79 eV, which would lower the zero-phonon line by as much. In our tests in GaN, this method's emission peaks were 0.15 to 0.9 eV too low.", "At a charge of +1 at least one starting structure didn't settle, or rearranged the whole cell, and is left out. At a charge of −2 or above, the vacancy's holes can bond the anions around it in many ways. So further starting structures brought those anions together, or moved one towards the empty site. The most promising new structures, if any, were also relaxed in r²SCAN+rVV10, and count where it finds them clearly lower. A still lower one isn't ruled out.", "These further numbers aren't settled. A state at a charge of +1 isn't counted, since this method can't put a further, loosely held hole on the same footing as the trapped first one. If it is counted, then by r²SCAN+rVV10's own states, at +2, +1, 0, −1, −2, −3 and −4, without the trapped one, (+2/+1) lies 0.01 eV above the valence-band top, and (+1/0) lies 0.87 eV above the valence-band top.", "There is only a bound on the energy at a charge of +1, so the levels on either side aren't settled. By this method a hole also traps itself in the perfect crystal, by 0.60 eV, so no more than the rest of its depth binds it to the defect.", "These numbers aren't settled, and are only for information. The charges that came out stable are +2, 0, −3 and −4. With the Fermi level at the valence-band top, the formation energy came out at 8.21 eV or less at a charge of +1. A bound isn't a run's energy, but that of the next charge with a weakly bound carrier added. Counted from the valence-band top, the runs put the level (+2/0) at 0.44 eV.", "F₂ and O₂ are taken as no richer than at 1000 K and 1 bar, and all else is at 0 K. With the Fermi level less than 1.46 eV below the conduction-band bottom its energy is below zero, so it would form until it had pushed the Fermi level back.", "The size correction reaches 2.8 eV, so the energy at a charge of −4 is less sure. Each charge's spin was chosen at a k-point that splits degenerate levels, and in PBEsol unless another came close there, so a higher one may be the true one. Only the nearest neighbours are listed, so longer bonds may be left out. HSE06 often makes so wide a gap too narrow, by a few tenths of an eV or, in the widest, by over 2 eV, so levels may lie further from one edge or both than is given, and one just inside the true gap may be missed. The edges' error also passes into the formation energies of charged states, and of those with a shallow or localised carrier."]}, "run_times": {"this_property": ["Our DFT code, r²SCAN single point (14 atoms, 48 k-points): 10 s on 4 vCPUs (AMD EPYC).", "Our DFT code, r²SCAN single point (14 atoms, 210 k-points): 9 s on 16 vCPUs (AMD EPYC).", "Our DFT code, r²SCAN single point with band energies, 2 runs (14 atoms): 8 s (112 k-points, bands at 4 k-points) and 11 s (48 k-points, bands at 179 k-points) on 16 vCPUs (AMD EPYC).", "Our DFT code, r²SCAN single point with band energies, 2 runs (14 atoms, 48 k-points): 11 s (bands at 15 k-points) and 12 s (bands at 38 k-points) on 4 vCPUs (AMD EPYC).", "Our DFT code, HSE06 single point with band energies (14 atoms, 36 k-points, bands at 6 k-points): 83 s on 16 vCPUs (AMD EPYC).", "Our DFT code, r²SCAN DFPT Γ-point phonons, permittivity and Born charges with their ground state (14 atoms, 48 k-points, further k-points of its own for the field's response): 34 s on 16 vCPUs (AMD EPYC).", "pydefect, finite-size charge corrections, 54 runs: 2 to 4 s each on 4 vCPUs, summing to 2.3 min.", "Its runs, timed or not, include those on the perfect crystal, and any on an element, but not those behind its hull of competing phases."]}}